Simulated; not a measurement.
{"formula": "Sr2Ag4SbAs3", "space_group": "P-4m2", "property": "Bader charges", "method": {"name": "r²SCAN, with Bader's analysis of the density", "program": "our DFT code", "known_error": "In our tests on over 100 crystals, our DFT code's and VASP's mean charges of an element differed by 0.01 e in the median, and by about 0.3 e at most, in perchlorates, where our DFT code's match a calculation with all the electrons."}, "notes": ["Sites are numbered by element in the order of the structure's list, and are given only where an element's atoms differ by 0.05 e or more.", "A Bader charge is not an oxidation state: in a salt it's usually smaller, and in an alloy it also counts how the atoms share the space.", "Our own script averages the atoms' charges, and gives any maximum of the density on a bond between two like atoms of a non-metal or metalloid to those atoms.", "Electrons between the atoms, as in an electride, count as an atom's unless the density has a maximum there.", "The values leave out spin–orbit coupling."], "values": {"mean_charges_e": {"Sr": 1.46, "Ag": -0.12, "Sb": -0.1, "As": -0.78}, "charges_of_unlike_sites_e": {"Ag1": -0.01, "Ag2": -0.01, "Ag3": -0.24, "As1": -0.5, "As2": -0.91}, "mean_basin_volumes_Å3": {"Sr": 20.0, "Ag": 21.4, "Sb": 28.1, "As": 26.1}}, "structure": {"cell": {"a": 4.468, "c": 11.617}, "sites": [["Sr", "2g", 0, 0.5, 0.2305], ["Ag", "1a", 0, 0, 0], ["Ag", "1b", 0.5, 0.5, 0], ["Ag", "2g", 0, 0.5, 0.6453], ["Sb", "1c", 0.5, 0.5, 0.5], ["As", "1d", 0, 0, 0.5], ["As", "2g", 0, 0.5, 0.8641]], "relaxed_in": "r²SCAN", "starting_structure": "a calculated one from the Alexandria database"}, "ground_state": {"method": "r²SCAN", "program": "our DFT code", "energy_above_hull_meV_per_atom": 62, "magnetic_order": "none"}, "run_times": {"this_property": ["Our DFT code, r²SCAN single point with Bader charges (10 atoms, 384 k-points): 48 s on 4 vCPUs (AMD EPYC)."]}}